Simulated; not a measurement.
{"material": "Si₀.₃₄₃₇₅Ge₀.₆₅₆₂₅/Si₀.₆₈₇₅Ge₀.₃₁₂₅ on Si₀.₅₆₂₅Ge₀.₄₃₇₅(001)", "family": "junctions of silicon, germanium and tin", "design": {"substrate": "Si0.5625Ge0.4375", "face": "001", "first": "Si0.34375Ge0.65625", "second": "Si0.6875Ge0.3125"}, "junction": "Si₀.₃₄₃₇₅Ge₀.₆₅₆₂₅/Si₀.₆₈₇₅Ge₀.₃₁₂₅ on Si₀.₅₆₂₅Ge₀.₄₃₇₅(001)", "substrate": "Si0.5625Ge0.4375", "face": "001", "method": "VASP. Each layer is strained to the substrate's lattice and relaxed in r²SCAN+rVV10. Its band edges are HSE06's, plus the shift that spin–orbit coupling gives the valence edge in r²SCAN. A superlattice of the two, relaxed in r²SCAN, lines them up. An alloy's conduction edge is the centre of its lowest unfolded valley. Its valence edge comes from the centre of its cell's three top levels, split again by the standard three-band formula, with its parents' calculated splitting under this strain and the cell's own strength of spin–orbit coupling.", "check_against_measurements": {"summary": "Against 19 measured junctions on (001), the barrier for holes missed by 0.10 eV on average, which passed narrowly. Most were measured by only one laboratory each, 17 have pure silicon as one side, and only three differ in tin, by up to 10%. The four barriers for electrons all join silicon to alloys with at most 35% germanium, so those in germanium-rich or tin alloys are unchecked, as are junctions of germanium with its tin alloys, the (110) face and the gaps.", "properties": {"barrier for holes": {"bar": "met", "least_change_taken_as_resolved": "0.2 eV"}, "barrier for electrons": {"bar": "missed, with only four measured junctions against the six needed, though those were 0.05 eV off on average", "least_change_taken_as_resolved": "0.2 eV"}}}, "limits": "The atoms are at rest and the interfaces abrupt. Each layer is taken as coherent and uniform, whether or not it could be grown so. This method's gaps are mostly too small, by up to about 0.3 eV in cubic III–V compounds, 0.5 in cubic II–VI ones and 0.9 in ZnO, so it can close a narrow gap that is really open. Against the centre of the top levels in cells of 256 atoms, in r²SCAN without spin–orbit coupling, an alloy's valence edge was mostly within 0.04 eV, but up to 0.12 too low in alloys of very unlike anions, whose highest, partly localised level lay up to 0.18 above it. The small cell also mixes the valleys, so the conduction edge can lie 0.3 eV above the cell's lowest level, and is then uncertain by about 0.1.", "definition": "A barrier is the step in energy that a carrier meets in passing from the first layer into the second, as the mean of the superlattice's two interfaces. For electrons it is the second layer's conduction edge less the first's, and for holes the first layer's valence edge less the second's.", "barriers_eV": {"HSE06": {"electrons": -0.257, "holes": 0.265}, "HSE06 with spin–orbit coupling": {"electrons": -0.257, "holes": 0.309}}, "alignment_as_calculated": "of type II, with electrons in the second layer and holes in the first, whose edges lie 0.62 eV apart", "first_layer": {"material": "Si0.34375Ge0.65625", "cell": "one special quasirandom structure of 32 atoms", "unstrained_a_by_Vegards_law_A": 5.575, "mean_strain_in_plane_percent": -0.86, "strain_along_growth_axis_percent": 0.4, "mean_tensile_stress_in_plane_GPa": -1.2, "mean_bond_lengths_A": {"Ge–Ge": 2.43, "Si–Ge": 2.392, "Si–Si": 2.354}, "band_gap_eV": {"HSE06": 0.951, "HSE06 with spin–orbit coupling": 0.879}, "HSE06_valleys_above_conduction_edge_eV": {"Δ": [0.0, 0.0, 0.09], "X": [0.14, 0.11, 0.19], "L": [0.31, 0.29, 0.27, 0.3], "Γ": [1.13]}, "splitting_of_top_two_valence_bands_from_its_parents_under_this_strain_eV": 0.066, "small_cells_own_highest_level_above_the_valence_edge_eV": -0.001, "structure_before_relaxing": {"cell_A": [[7.816, 0.0, 0.0], [0.0, 7.816, 0.0], [0.0, 0.0, 11.241]], "symbols": ["Ge", "Ge", "Ge", "Si", "Si", "Ge", "Ge", "Ge", "Ge", "Ge", "Si", "Ge", "Si", "Si", "Si", "Ge", "Ge", "Ge", "Ge", "Ge", "Si", "Si", "Ge", "Ge", "Ge", "Si", "Si", "Ge", "Ge", "Ge", "Si", "Ge"], "positions_A": [[0.0, 0.0, 0.703], [1.954, 0.0, 2.108], [1.954, 1.954, 3.513], [0.0, 1.954, 4.918], [0.0, 0.0, 6.323], [1.954, 0.0, 7.728], [1.954, 1.954, 9.133], [0.0, 1.954, 10.538], [0.0, 3.908, 0.703], [1.954, 3.908, 2.108], [1.954, 5.862, 3.513], [0.0, 5.862, 4.918], [0.0, 3.908, 6.323], [1.954, 3.908, 7.728], [1.954, 5.862, 9.133], [0.0, 5.862, 10.538], [3.908, 0.0, 0.703], [5.862, 0.0, 2.108], [5.862, 1.954, 3.513], [3.908, 1.954, 4.918], [3.908, 0.0, 6.323], [5.862, 0.0, 7.728], [5.862, 1.954, 9.133], [3.908, 1.954, 10.538], [3.908, 3.908, 0.703], [5.862, 3.908, 2.108], [5.862, 5.862, 3.513], [3.908, 5.862, 4.918], [3.908, 3.908, 6.323], [5.862, 3.908, 7.728], [5.862, 5.862, 9.133], [3.908, 5.862, 10.538]]}, "structure_after_relaxing": {"cell_A": [[7.816, 0.0, 0.0], [0.0, 7.816, 0.0], [0.0, 0.0, 11.194]], "symbols": ["Ge", "Ge", "Ge", "Si", "Si", "Ge", "Ge", "Ge", "Ge", "Ge", "Si", "Ge", "Si", "Si", "Si", "Ge", "Ge", "Ge", "Ge", "Ge", "Si", "Si", "Ge", "Ge", "Ge", "Si", "Si", "Ge", "Ge", "Ge", "Si", "Ge"], "positions_A": [[0.004, -0.017, 0.694], [1.947, -0.028, 2.129], [1.924, 1.947, 3.546], [-0.004, 1.957, 4.959], [-0.027, 0.008, 6.291], [1.95, -0.027, 7.662], [1.95, 1.981, 9.061], [-0.004, 1.956, 10.496], [-0.031, 3.927, 0.717], [1.951, 3.935, 2.133], [1.95, 5.868, 3.524], [-0.004, 5.858, 4.903], [0.024, 3.899, 6.296], [1.923, 3.935, 7.683], [1.945, 5.839, 9.055], [-0.004, 5.862, 10.436], [3.904, -0.013, 0.698], [5.869, -0.027, 2.127], [5.893, 1.982, 3.523], [3.914, 1.931, 4.939], [3.937, -0.017, 6.311], [5.867, -0.028, 7.661], [5.865, 1.923, 9.055], [3.911, 1.96, 10.49], [3.939, 3.923, 0.722], [5.866, 3.935, 2.133], [5.868, 5.838, 3.502], [3.913, 5.885, 4.881], [3.882, 3.924, 6.319], [5.893, 3.934, 7.684], [5.869, 5.89, 9.05], [3.911, 5.858, 10.431]]}}, "second_layer": {"material": "Si0.6875Ge0.3125", "cell": "one special quasirandom structure of 32 atoms", "unstrained_a_by_Vegards_law_A": 5.5, "mean_strain_in_plane_percent": 0.49, "strain_along_growth_axis_percent": -0.6, "mean_tensile_stress_in_plane_GPa": 1.1, "mean_bond_lengths_A": {"Ge–Ge": 2.435, "Si–Ge": 2.398, "Si–Si": 2.362}, "band_gap_eV": {"HSE06": 0.959, "HSE06 with spin–orbit coupling": 0.931}, "HSE06_valleys_above_conduction_edge_eV": {"Δ": [0.13, 0.13, 0.0], "X": [0.22, 0.22, 0.14], "L": [0.72, 0.73, 0.73, 0.72], "Γ": [2.04]}, "splitting_of_top_two_valence_bands_from_its_parents_under_this_strain_eV": 0.047, "small_cells_own_highest_level_above_the_valence_edge_eV": 0.001, "structure_before_relaxing": {"cell_A": [[7.816, 0.0, 0.0], [0.0, 7.816, 0.0], [0.0, 0.0, 10.949]], "symbols": ["Si", "Si", "Ge", "Si", "Ge", "Si", "Si", "Si", "Si", "Si", "Si", "Si", "Si", "Ge", "Si", "Si", "Ge", "Si", "Ge", "Si", "Si", "Si", "Si", "Si", "Si", "Ge", "Ge", "Ge", "Ge", "Ge", "Si", "Si"], "positions_A": [[0.0, 0.0, 0.684], [1.954, 0.0, 2.053], [1.954, 1.954, 3.422], [0.0, 1.954, 4.79], [0.0, 0.0, 6.159], [1.954, 0.0, 7.528], [1.954, 1.954, 8.896], [0.0, 1.954, 10.265], [0.0, 3.908, 0.684], [1.954, 3.908, 2.053], [1.954, 5.862, 3.422], [0.0, 5.862, 4.79], [0.0, 3.908, 6.159], [1.954, 3.908, 7.528], [1.954, 5.862, 8.896], [0.0, 5.862, 10.265], [3.908, 0.0, 0.684], [5.862, 0.0, 2.053], [5.862, 1.954, 3.422], [3.908, 1.954, 4.79], [3.908, 0.0, 6.159], [5.862, 0.0, 7.528], [5.862, 1.954, 8.896], [3.908, 1.954, 10.265], [3.908, 3.908, 0.684], [5.862, 3.908, 2.053], [5.862, 5.862, 3.422], [3.908, 5.862, 4.79], [3.908, 3.908, 6.159], [5.862, 3.908, 7.528], [5.862, 5.862, 8.896], [3.908, 5.862, 10.265]]}, "structure_after_relaxing": {"cell_A": [[7.816, 0.0, 0.0], [0.0, 7.816, 0.0], [0.0, 0.0, 10.934]], "symbols": ["Si", "Si", "Ge", "Si", "Ge", "Si", "Si", "Si", "Si", "Si", "Si", "Si", "Si", "Ge", "Si", "Si", "Ge", "Si", "Ge", "Si", "Si", "Si", "Si", "Si", "Si", "Ge", "Ge", "Ge", "Ge", "Ge", "Si", "Si"], "positions_A": [[0.004, 0.0, 0.674], [1.921, -0.021, 2.04], [1.95, 1.953, 3.406], [0.005, 1.97, 4.804], [0.008, -0.003, 6.174], [1.975, 0.004, 7.554], [1.948, 1.929, 8.909], [0.007, 1.94, 10.255], [0.027, 3.908, 0.641], [1.952, 3.928, 2.018], [1.925, 5.862, 3.384], [0.029, 5.846, 4.783], [0.005, 3.911, 6.126], [1.922, 3.905, 7.548], [1.952, 5.888, 8.903], [0.003, 5.877, 10.25], [3.904, -0.004, 0.68], [5.894, 0.003, 2.021], [5.867, 1.927, 3.43], [3.903, 1.918, 4.798], [3.901, 0.021, 6.193], [5.842, 0.001, 7.549], [5.869, 1.934, 8.914], [3.9, 1.971, 10.237], [3.879, 3.912, 0.646], [5.861, 3.903, 1.997], [5.893, 5.887, 3.405], [3.879, 5.9, 4.776], [3.905, 3.886, 6.144], [5.896, 3.909, 7.542], [5.865, 5.884, 8.908], [3.905, 5.845, 10.23]]}}, "superlattice_before_relaxing": {"cell_A": [[7.816, 0.0, 0.0], [0.0, 7.816, 0.0], [0.0, 0.0, 33.192]], "symbols": ["Ge", "Ge", "Ge", "Si", "Si", "Ge", "Ge", "Ge", "Ge", "Ge", "Si", "Ge", "Si", "Si", "Si", "Ge", "Ge", "Ge", "Ge", "Ge", "Si", "Si", "Ge", "Ge", "Ge", "Si", "Si", "Ge", "Ge", "Ge", "Si", "Ge", "Ge", "Ge", "Ge", "Si", "Ge", "Ge", "Si", "Ge", "Ge", "Ge", "Ge", "Ge", "Ge", "Si", "Si", "Ge", "Si", "Si", "Ge", "Si", "Ge", "Si", "Si", "Si", "Si", "Si", "Si", "Si", "Si", "Ge", "Si", "Si", "Ge", "Si", "Ge", "Si", "Si", "Si", "Si", "Si", "Si", "Ge", "Ge", "Ge", "Ge", "Ge", "Si", "Si", "Si", "Si", "Ge", "Si", "Si", "Si", "Si", "Si", "Ge", "Si", "Ge", "Si", "Si", "Ge", "Ge", "Ge"], "positions_A": [[0.004, 7.8, 0.694], [1.947, 7.788, 2.129], [1.924, 1.947, 3.546], [7.812, 1.957, 4.959], [7.789, 0.008, 6.291], [1.95, 7.79, 7.662], [1.95, 1.981, 9.061], [7.812, 1.956, 10.496], [7.786, 3.927, 0.717], [1.951, 3.935, 2.133], [1.95, 5.868, 3.524], [7.813, 5.858, 4.903], [0.024, 3.899, 6.296], [1.923, 3.935, 7.683], [1.945, 5.839, 9.055], [7.812, 5.862, 10.436], [3.904, 7.804, 0.698], [5.869, 7.79, 2.127], [5.893, 1.982, 3.523], [3.914, 1.931, 4.939], [3.937, 7.799, 6.311], [5.867, 7.788, 7.661], [5.865, 1.923, 9.055], [3.911, 1.96, 10.49], [3.939, 3.923, 0.722], [5.866, 3.935, 2.133], [5.868, 5.838, 3.502], [3.913, 5.885, 4.881], [3.882, 3.924, 6.319], [5.893, 3.934, 7.684], [5.869, 5.89, 9.05], [3.911, 5.858, 10.431], [0.004, 7.8, 11.888], [1.947, 7.788, 13.323], [1.924, 1.947, 14.741], [7.812, 1.957, 16.153], [7.786, 3.927, 11.911], [1.951, 3.935, 13.328], [1.95, 5.868, 14.718], [7.813, 5.858, 16.098], [3.904, 7.804, 11.893], [5.869, 7.79, 13.322], [5.893, 1.982, 14.718], [3.914, 1.931, 16.133], [3.939, 3.923, 11.917], [5.866, 3.935, 13.327], [5.868, 5.838, 14.696], [3.913, 5.885, 16.075], [0.004, 0.0, 17.465], [1.921, 7.796, 18.832], [1.95, 1.953, 20.197], [0.005, 1.97, 21.595], [0.008, 7.814, 22.965], [1.975, 0.004, 24.346], [1.948, 1.929, 25.701], [0.007, 1.94, 27.047], [0.027, 3.908, 17.433], [1.952, 3.928, 18.81], [1.925, 5.862, 20.176], [0.029, 5.846, 21.575], [0.005, 3.911, 22.917], [1.922, 3.905, 24.34], [1.952, 5.888, 25.695], [0.003, 5.877, 27.041], [3.904, 7.812, 17.472], [5.894, 0.003, 18.813], [5.867, 1.927, 20.221], [3.903, 1.918, 21.59], [3.901, 0.021, 22.985], [5.842, 0.001, 24.341], [5.869, 1.934, 25.706], [3.9, 1.971, 27.028], [3.879, 3.912, 17.438], [5.861, 3.903, 18.789], [5.893, 5.887, 20.197], [3.879, 5.9, 21.568], [3.905, 3.886, 22.935], [5.896, 3.909, 24.334], [5.865, 5.884, 25.699], [3.905, 5.845, 27.022], [0.004, 0.0, 28.399], [1.921, 7.796, 29.766], [1.95, 1.953, 31.131], [0.005, 1.97, 32.529], [0.027, 3.908, 28.367], [1.952, 3.928, 29.743], [1.925, 5.862, 31.11], [0.029, 5.846, 32.509], [3.904, 7.812, 28.405], [5.894, 0.003, 29.746], [5.867, 1.927, 31.155], [3.903, 1.918, 32.523], [3.879, 3.912, 28.372], [5.861, 3.903, 29.722], [5.893, 5.887, 31.131], [3.879, 5.9, 32.502]]}, "superlattice_after_relaxing": {"cell_A": [[7.816, 0.0, 0.0], [0.0, 7.816, 0.0], [0.0, 0.0, 33.192]], "symbols": ["Ge", "Ge", "Ge", "Si", "Si", "Ge", "Ge", "Ge", "Ge", "Ge", "Si", "Ge", "Si", "Si", "Si", "Ge", "Ge", "Ge", "Ge", "Ge", "Si", "Si", "Ge", "Ge", "Ge", "Si", "Si", "Ge", "Ge", "Ge", "Si", "Ge", "Ge", "Ge", "Ge", "Si", "Ge", "Ge", "Si", "Ge", "Ge", "Ge", "Ge", "Ge", "Ge", "Si", "Si", "Ge", "Si", "Si", "Ge", "Si", "Ge", "Si", "Si", "Si", "Si", "Si", "Si", "Si", "Si", "Ge", "Si", "Si", "Ge", "Si", "Ge", "Si", "Si", "Si", "Si", "Si", "Si", "Ge", "Ge", "Ge", "Ge", "Ge", "Si", "Si", "Si", "Si", "Ge", "Si", "Si", "Si", "Si", "Si", "Ge", "Si", "Ge", "Si", "Si", "Ge", "Ge", "Ge"], "positions_A": [[0.009, 7.806, 0.662], [1.937, 7.801, 2.13], [1.916, 1.944, 3.561], [7.809, 1.957, 4.968], [7.787, 0.005, 6.286], [1.952, 7.789, 7.652], [1.95, 1.98, 9.052], [7.81, 1.95, 10.486], [7.798, 3.92, 0.709], [1.948, 3.924, 2.147], [1.949, 5.871, 3.514], [7.812, 5.858, 4.894], [0.023, 3.903, 6.294], [1.924, 3.936, 7.676], [1.946, 5.84, 9.046], [7.81, 5.866, 10.424], [3.901, 7.84, 0.712], [5.881, 7.796, 2.118], [5.902, 1.982, 3.521], [3.918, 1.929, 4.933], [3.938, 7.798, 6.302], [5.866, 7.787, 7.653], [5.865, 1.921, 9.045], [3.912, 1.959, 10.48], [3.93, 3.888, 0.733], [5.872, 3.93, 2.125], [5.87, 5.838, 3.487], [3.915, 5.886, 4.867], [3.883, 3.926, 6.31], [5.892, 3.936, 7.678], [5.868, 5.892, 9.041], [3.912, 5.858, 10.418], [0.002, 7.797, 11.887], [1.952, 7.784, 13.316], [1.926, 1.957, 14.71], [7.822, 1.959, 16.122], [7.781, 3.927, 11.889], [1.946, 3.938, 13.298], [1.949, 5.856, 14.704], [7.816, 5.855, 16.087], [3.904, 7.801, 11.881], [5.863, 7.788, 13.32], [5.889, 1.986, 14.708], [3.901, 1.98, 16.116], [3.942, 3.924, 11.902], [5.87, 3.936, 13.313], [5.866, 5.831, 14.691], [3.907, 5.833, 16.066], [-0.0, 0.018, 17.461], [1.912, 7.794, 18.84], [1.949, 1.947, 20.216], [0.005, 1.968, 21.614], [0.008, 7.814, 22.983], [1.976, 0.004, 24.356], [1.949, 1.928, 25.708], [0.008, 1.936, 27.05], [0.028, 3.887, 17.469], [1.948, 3.928, 18.842], [1.917, 5.867, 20.194], [0.03, 5.847, 21.598], [0.005, 3.91, 22.932], [1.922, 3.905, 24.351], [1.952, 5.889, 25.703], [0.005, 5.882, 27.047], [3.908, 7.801, 17.508], [5.903, 0.002, 18.828], [5.867, 1.923, 20.242], [3.902, 1.914, 21.606], [3.901, 0.02, 22.999], [5.842, 0.001, 24.352], [5.868, 1.932, 25.713], [3.9, 1.97, 27.03], [3.876, 3.92, 17.491], [5.864, 3.902, 18.818], [5.901, 5.889, 20.218], [3.878, 5.904, 21.578], [3.905, 3.887, 22.945], [5.896, 3.909, 24.346], [5.865, 5.886, 25.709], [3.904, 5.848, 27.027], [0.007, 0.002, 28.411], [1.927, 7.8, 29.78], [1.951, 1.97, 31.135], [0.002, 1.968, 32.523], [0.029, 3.908, 28.355], [1.949, 3.928, 29.728], [1.928, 5.849, 31.102], [0.027, 5.85, 32.485], [3.901, 7.815, 28.408], [5.888, 0.007, 29.749], [5.866, 1.938, 31.15], [3.907, 1.96, 32.521], [3.878, 3.911, 28.367], [5.866, 3.903, 29.706], [5.891, 5.879, 31.117], [3.881, 5.859, 32.492]]}, "run_times": ["r²SCAN+rVV10 relaxation of a strained layer in VASP, 2 runs (32 atoms): 875 to 2,907 s each on 16 vCPUs (AMD EPYC).", "r²SCAN and HSE06 levels of a strained layer in VASP, 2 runs (32 atoms): 1,618 to 3,676 s each on 16 vCPUs (AMD EPYC).", "r²SCAN levels of a strained layer, without and with spin–orbit coupling, in VASP, 2 runs (32 atoms): 603 to 653 s each on 16 vCPUs (AMD EPYC, Intel Xeon).", "r²SCAN relaxation of the superlattice in VASP (96 atoms): 879 s on 60 vCPUs (AMD EPYC)."]}